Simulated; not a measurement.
{"formula": "La3Pd8Au", "space_group": "R3m", "property": "orbital make-up of the electronic states", "method": {"name": "r²SCAN, with Löwdin's projections of the states", "program": "our DFT code", "known_error": "In our tests on 61 crystals, our DFT code and VASP agreed within 0.05 eV on a centre and 1 point on a share nine times in ten, but another choice of orbitals often changes a share by 10 to 60% of itself, and typically moves a centre by 0.1 eV, or by 0.3 for an early metal's d and 0.7 for a metal's p."}, "notes": ["Our DFT code projects the states on free atoms' orbitals, made orthogonal by Löwdin's method, and our own script averages over energy, so counts and shares are approximate.", "A shell's centre is the mean energy of the middle 80% of its filled states, over all its element's atoms, and its marks are the means around their 10% and 90% points. Its count includes its share of the bonds, so a formally empty shell has one too.", "Energies are from the Fermi level, and states are counted down to −12 eV, or −17 for La 5d. A shell may have gaps between its marks, so its centre is a mean and needn't be a level. Weight in a distant band can pull a mark far out, and the centre too.", "Densities of states are of both spins, and are converged to about 5%, except beside narrow peaks and in dips. Those at the Fermi level are averaged over about 0.1 eV, so beside a steep edge they take in its tail.", "The rest of the states lies in shells that aren't named, such as most elements' outer s, or in no orbital, as between the atoms. Most metals' empty p shells aren't projected on, so their neighbours' counts and shares take in part of that weight.", "The d shell of La is wide enough to take in part of the neighbours' states, so its weight in the filled states and at the Fermi level can be too high.", "The f shell of La is empty in the free atom, so its count is mixed in from other states, and its weight in the filled states and at the Fermi level depends much on the projection.", "These states are calculated without spin–orbit coupling, which would split Au 5d."], "structure": {"cell": {"a": 5.453, "c": 27.008}, "sites": [["La", "3a", 0, 0, 0], ["La", "3a", 0, 0, 0.1316], ["La", "3a", 0, 0, 0.5244], ["Pd", "3a", 0, 0, 0.3222], ["Pd", "3a", 0, 0, 0.8224], ["Pd", "9b", 0.1667, 0.8333, 0.406], ["Pd", "9b", 0.1684, 0.8316, 0.9051], ["Au", "3a", 0, 0, 0.6431]], "relaxed_in": "r²SCAN", "starting_structure": "a calculated one from the Alexandria database"}, "values": {"filled_shells": {"La 5d": {"electrons_per_atom": 2.1, "centre_eV": -2.95, "lower_mark_eV": -4.9, "upper_mark_eV": -0.8}, "La 4f": {"electrons_per_atom": 0.2, "centre_eV": -2.46, "lower_mark_eV": -4.3, "upper_mark_eV": -0.7}, "Pd 4d": {"electrons_per_atom": 9.3, "centre_eV": -2.92, "lower_mark_eV": -4.6, "upper_mark_eV": -1.3}, "Au 5d": {"electrons_per_atom": 9.7, "centre_eV": -4.18, "lower_mark_eV": -4.9, "upper_mark_eV": -2.4}}, "states_at_the_fermi_level_per_eV_per_atom": 0.3, "mean_states_per_eV_per_atom_in_ranges_from_the_fermi_level": {"−1.5 to 0 eV": 0.65, "−0.3 to 0 eV": 0.21, "0 to 0.3 eV": 0.39, "0 to 1.5 eV": 0.59}, "shares_at_the_fermi_level_percent": {"La 5d": 32, "Pd 4d": 28, "La 4f": 3, "Au 5d": 1, "the rest": 36}, "states_at_the_fermi_level_per_eV_per_atom_of_its_element": {"La 5d": 0.39, "La 4f": 0.035, "Pd 4d": 0.13, "Au 5d": 0.025}}, "ground_state": {"method": "r²SCAN", "program": "our DFT code", "energy_above_hull_meV_per_atom": 28, "magnetic_order": "none"}, "notes_on_the_results": {"notes": ["Within 1.5 eV of the Fermi level the density of states, per eV and atom and averaged over about 0.1 eV, is highest (1.64) at the lower end of that range. Within 1.5 eV of the Fermi level it is lowest (0.18) at −0.15 eV."]}, "run_times": {"this_property": ["Our DFT code, r²SCAN single point with density of states (12 atoms, 8×8×8 k-mesh, 14×14×14 k-mesh for the density of states): 2.4 min on 16 vCPUs (Intel Xeon)."]}}